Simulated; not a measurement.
{"formula": "BaHgSe2", "space_group": "Pmc2_1", "property": "an insulator's band gap by Slater's half-occupation idea, a semilocal stand-in for GW", "method": {"name": "the DFT-1/2 method, starting from the crystal as relaxed in r²SCAN+rVV10", "program": "VASP 6.6.1; Quantum ESPRESSO 7.5 for the free atoms' tabulated potentials", "run_in": "PBEsol-1/2", "in_general": "Ferreira, Marques and Teles's method (2008) adds to PBEsol the change in an atom's potential on losing half an electron, cut off to give the widest gap. It is self-consistent, without spin–orbit coupling. Against Tran and Blaha's measured gaps (2017), ours average 0.3 eV too wide for 32 semiconductors (at worst 1.0), and too narrow for five wide-gap oxides (0.5), seven wide-gap halides (1.0), and copper(I) oxide and halides (0.9). Quantum ESPRESSO's atomic code gives that change in the potential, and VASP the levels. Our own scripts trim the change, add it to the PAW data, choose the shells and radii, and find the band edges.", "caveats": ["Its base functional and its rule for d shells were kept here partly because the alternatives overshot measured gaps further, and this crystal may have been among those compared."]}, "caution": "Some of these results are doubtful; see the notes after them.", "structure": {"cell": {"a": 4.374, "b": 14.906, "c": 7.608}, "sites": [["Ba", "2a", 0, 0.1012, 0], ["Ba", "2a", 0, 0.3916, 0.3201], ["Hg", "2b", 0.5, 0.1433, 0.5066], ["Hg", "2b", 0.5, 0.3515, 0.8395], ["Se", "2a", 0, 0.2263, 0.621], ["Se", "2b", 0.5, 0.0164, 0.2755], ["Se", "2b", 0.5, 0.2603, 0.1116], ["Se", "2b", 0.5, 0.4701, 0.6113]], "relaxed_in": "r²SCAN+rVV10", "starting_structure": "a measured one from the Crystallography Open Database"}, "values": {"band_gap_in_PBEsol-1/2_in_eV": 1.52, "excess_of_the_least_direct_gap_over_the_band_gap_in_PBEsol-1/2_in_eV": 0.07}, "notes_on_the_results": {"notes": ["Band gap in PBEsol-1/2, by VASP, on the structure that r²SCAN+rVV10 gave: 1.52 eV, indirect, from a point near k = (0.08, 0, 0) to the zone-boundary point k = (0, 0.5, 0). At their nearest, the two edges' k-points lie 0.24 Å⁻¹ apart. The least direct gap is 1.58 eV, at the zone-boundary point k = (0, 0.5, 0). Here k is in the reciprocal axes of the conventional cell.", "In plain PBEsol, the valence top's projection on the atoms' orbitals is 82% Se p and 10% Hg d. Half an electron was taken from Se 4p.", "The radius was scanned on a coarser k-mesh, where plain PBEsol gives a gap of 0.87 eV. With Se 4p's potential cut off at 1.66, 1.94 and 2.27 Å, the gap is 1.40, 1.52 and 1.43 eV, so 1.97 Å was taken, at the peak of a curve through those.", "With the correction, Hg 5d holds 16% of the top on that mesh, short of the quarter from which a shell is corrected. Correcting it too would give 1.66 eV there, in place of 1.52. That threshold is only a convention, and a like crystal may fall on its other side.", "With the correction, the projection is 78% Se p and 16% Hg d at the valence top, and 41% Se p, 29% Hg s and 13% Se s at the conduction bottom.", "Band gap in r²SCAN+rVV10 itself, by our DFT code in the ground state: 1.16 eV, indirect, from a point near k = (0.05, 0, 0) to the zone-boundary point k = (0, 0.5, 0)."]}, "run_times": {"this_calculation": ["VASP, PBEsol-1/2 ground state and band-edge search, with the coarser runs that choose the correction (16 atoms, 24 k-points): 9.9 min on 16 vCPUs (Intel Xeon)."]}}